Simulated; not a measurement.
{"formula": "Na6CdCl8", "space_group": "Fm-3m", "property": "Bader charges", "method": {"name": "r²SCAN, with Bader's analysis of the density", "program": "our DFT code", "known_error": "In our tests on over 100 crystals, our DFT code's and VASP's mean charges of an element differed by 0.01 e in the median, and by about 0.3 e at most, in perchlorates, where our DFT code's match a calculation with all the electrons."}, "notes": ["Sites are numbered by element in the order of the structure's list, and are given only where an element's atoms differ by 0.05 e or more.", "A Bader charge is not an oxidation state: in a salt it's usually smaller, and in an alloy it also counts how the atoms share the space.", "Our own script averages the atoms' charges, and gives any maximum of the density on a bond between two like atoms of a non-metal or metalloid to those atoms.", "The remaining notes are on the crystal's structure and ground state.", "The gap of a halide in r²SCAN is typically 25 to 35% too narrow, by our tests."], "values": {"mean_charges_e": {"Na": 0.88, "Cd": 1.21, "Cl": -0.81}, "charges_of_unlike_sites_e": {"Cl1": -0.88, "Cl2": -0.79}, "mean_basin_volumes_Å3": {"Na": 9.2, "Cd": 15.8, "Cl": 34.6}}, "structure": {"cell": {"a": 11.217}, "sites": [["Na", "24d", 0, 0.25, 0.25], ["Cd", "4a", 0, 0, 0], ["Cl", "8c", 0.25, 0.25, 0.25], ["Cl", "24e", 0.2361, 0, 0]], "relaxed_in": "r²SCAN", "starting_structure": "a calculated one from the Materials Project"}, "ground_state": {"method": "r²SCAN", "program": "our DFT code", "energy_above_hull_meV_per_atom": 0, "magnetic_order": "none"}, "run_times": {"this_property": ["Our DFT code, r²SCAN single point with Bader charges (15 atoms, 5×5×5 k-mesh): 11 s on 4 vCPUs (AMD EPYC)."]}}